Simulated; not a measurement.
{"material": "P2₁/c Co₂Al₉(001) on Fm-3m NbC(100)", "family": "joints between two conductors", "design": {"substrate": "NbC", "film": "Co2Al9", "fit": 1}, "method": "One abrupt interface between two stoichiometric slabs in vacuum, at 0 K, with the film strained to the substrate. Indices are on the axes of each space group's standard setting. Each crystal was relaxed beforehand in r²SCAN+rVV10 in VASP. The learned potential PET-MAD ranked its faces and endings, and with D3 chose the arrangement, and but for magnetic metals and some other magnets set the film's thinning and inner displacements and each slab's far face, which DFT holds as they are. r²SCAN+rVV10 in our DFT code (PAW, 480 eV, dipole correction) relaxed up to 6 Å on each side of the interface, and the same atoms of each slab alone, for up to three pairs of endings. The values are those of the pair with the highest work of separation less the cost of its two cuts, which is the potential's less what the bare slabs gain in DFT.", "check_against_measurements": {"summary": "The works were compared with published values for 30 pairs. The 6 pairs of solid elements, whose values rest on estimated surface energies, were 0.27 J/m² off (root mean square), but the 24 of a metal on a carbide, nitride or boride, mostly measured as liquid drops and then raised by 28% (the median by which the solid metals' calculated surface energies exceed their liquids' measured surface tensions), were 1.3 J/m² too high on average, and their differences hardly beat predicting none (1.15 against 1.26 J/m²). The work functions of 41 faces, nearly all of elements, were 0.31 eV off, and 0.11 eV too low on average. Works between other compounds, and the distance, are unchecked. About a fifth of the library was added after this comparison: most of its magnets, ordered alloys and semimetals, every crystal of over 24 atoms, and those with Pr, Nd or a noble gas.", "properties": {"work of separation": {"bar": "missed, with an error in a change of 1.18 J/m², against a bar of 0.45 and 1.44 for predicting no change", "least_change_taken_as_resolved": "1.45 J/m²"}, "contact potential": {"bar": "missed, with an error in a change of 0.41 eV, against a bar of 0.30 and 0.82 for predicting no change", "least_change_taken_as_resolved": "0.45 eV"}}}, "warnings": ["Nothing tests how far the two crystals would react in time, or whether this interface could be grown. Other faces, endings or oxygen contents can give very different values."], "substrate": {"formula": "NbC", "space_group": "Fm-3m", "lattice_lengths_A": [4.475, 4.475, 4.475], "face": "(100)", "cells_in_the_ending": 1, "outer_planes_before_relaxing": "NbC, NbC at 2.2 Å", "on_the_relaxed_bare_face": "each element's outermost atom lies at a depth of 0.0 Å for C and 0.2 Å for Nb", "bare_work_function_eV": 3.74}, "film": {"formula": "Co2Al9", "space_group": "P2_1/c", "lattice_lengths_A": [6.127, 6.216, 8.448], "face": "(001)", "cells_in_the_ending": 1, "outer_planes_before_relaxing": "Al, Al₃ at 0.4 Å, Al at 0.7 Å, Co at 1.8 Å", "on_the_relaxed_bare_face": "each element's outermost atom lies at a depth of 0.0 Å for Al and 1.3 Å for Co", "note": "The lattice lengths are the unstrained crystal's, and the bare levels the strained film's.", "bare_work_function_eV": 4.15}, "fit": "1 cell of Co₂Al₉(001) on 4 of NbC(100), with [010] along [011], in 40.1 Å² and 81 atoms; the film is strained by +3.3% and +1.8% in the plane and −1.0% along its normal", "values": {"work_of_separation_J_per_m2": 2.19, "shortest_distance_across_A": 2.14, "contact_potential_eV": 0.41}, "standard_errors": {"work_of_separation_J_per_m2": 0.02, "contact_potential_eV": 0.13, "shortest_distance_across_A": 0.05}, "definitions": {"work_of_separation_J_per_m2": "The energy to part the interface into two relaxed slabs, with the film still strained.", "shortest_distance_across_A": "The shortest distance between an atom of the substrate and one of the film.", "contact_potential_eV": "The film's work function less the substrate's, on the bare faces that join.", "standard_errors": "Rough allowances for tied endings, a field in a slab, charge in r²SCAN's bands or a semimetal's gap on the k-mesh. They aren't statistical, and leave out the method's own error."}, "search": ["the learned potential PET-MAD, with D3's dispersion, relaxed 32 placings of 2 pairs of endings, and has a work of separation of 2.46 J/m² for this one", "NbC ends, before relaxing and in one cell of its face, in NbC, NbC at 2.2 Å", "Co₂Al₉ ends, before relaxing and in one cell of its face, in Al, Al₃ at 0.4 Å, Al at 0.7 Å, Co at 1.8 Å"], "other_endings": ["in the same DFT with Co₂Al₉ ending in Co, Al₂ at 0.5 Å, Al₂ at 0.9 Å, Co at 1.4 Å, which ranks 0.01 J/m² behind: contact potential +0.68 eV and work of separation 2.15 J/m², with a bare work function of 4.42 eV for Co₂Al₉ and Al–C nearest across (its joined cell's furthest atom, of Al, moved 1.11 Å)", "another pair of endings ties with the first, in this ranking or in the potential's alone, so its values could have come first"], "bonding": "shortest distance across 2.14 Å (Al–C, the film's atom first); contacts within 1.17 times their covalent radii and 0.7 Å of both atoms' shortest: Al–C 10.0 per nm² at 2.14–2.20 Å, Al–Nb 12.5 per nm² at 2.76–2.99 Å", "structure": {"cell_A": [[6.329, 0.0, 0.0], [0.0, 6.329, 0.0], [0.0, 0.0, 38.4]], "symbols": "Nb C Nb C Nb C Nb C Nb C Nb C Nb C Nb C Nb C Nb C Nb C Nb C Nb C Nb C Nb C Nb C Nb C Nb C Nb C Nb C Nb C Nb C Nb C Nb C Co Al Al Al Al Co Al Al Al Al Al Co Al Al Al Al Co Al Al Al Al Al Co Al Al Al Al Co Al Al Al Al Al", "substrate_atoms": 48, "positions_from_the_learned_potential_A": [[1.59, 1.58, 7.24], [0.0, 0.0, 7.02], [0.0, 6.33, 9.36], [1.58, 1.58, 9.3], [1.58, 1.58, 11.56], [0.0, 0.0, 11.56], [0.01, 0.0, 13.87], [1.58, 1.58, 13.81], [1.59, 1.59, 16.06], [0.0, 6.33, 16.08], [0.0, 0.01, 18.2], [1.59, 1.56, 18.42], [1.59, 4.75, 7.24], [0.0, 3.16, 7.02], [0.0, 3.16, 9.36], [1.58, 4.75, 9.3], [1.58, 4.75, 11.56], [0.0, 3.16, 11.56], [6.33, 3.17, 13.82], [1.58, 4.74, 13.8], [1.59, 4.74, 16.06], [0.0, 3.16, 15.98], [0.0, 3.16, 18.09], [1.56, 4.74, 18.39], [4.75, 1.58, 7.24], [3.17, 0.0, 7.02], [3.17, 6.33, 9.36], [4.75, 1.58, 9.3], [4.75, 1.58, 11.56], [3.16, 0.0, 11.56], [3.16, 0.0, 13.82], [4.75, 1.58, 13.81], [4.74, 1.59, 16.07], [3.17, 6.33, 15.98], [3.16, 0.01, 18.1], [4.77, 1.59, 18.42], [4.75, 4.75, 7.24], [3.17, 3.16, 7.02], [3.17, 3.16, 9.36], [4.75, 4.75, 9.3], [4.75, 4.75, 11.56], [3.16, 3.16, 11.56], [3.17, 3.17, 13.88], [4.75, 4.75, 13.81], [4.74, 4.74, 16.06], [3.17, 3.16, 16.1], [3.16, 3.17, 18.25], [4.74, 4.77, 18.39], [3.15, 4.0, 31.38], [1.69, 5.75, 31.24], [1.4, 2.54, 31.18], [4.54, 2.2, 30.94], [4.83, 5.49, 30.94], [0.06, 0.82, 30.22], [3.2, 4.01, 29.12], [2.03, 1.42, 28.78], [0.67, 5.38, 28.75], [5.97, 2.82, 28.71], [4.63, 0.44, 28.43], [1.51, 3.54, 27.41], [2.61, 5.71, 26.91], [3.72, 2.57, 26.87], [0.54, 1.37, 26.53], [5.75, 4.56, 26.54], [4.67, 0.41, 26.02], [1.48, 3.64, 25.01], [2.68, 1.09, 24.72], [3.93, 4.96, 24.64], [5.15, 2.44, 24.64], [0.04, 6.25, 24.21], [3.18, 3.1, 23.44], [2.12, 5.27, 22.65], [1.0, 2.15, 22.64], [4.11, 0.92, 22.48], [5.37, 4.05, 22.47], [6.32, 6.29, 21.67], [3.16, 3.14, 21.15], [1.91, 0.82, 20.41], [0.89, 4.42, 20.37], [5.52, 1.9, 20.4], [4.44, 5.44, 20.36]], "relaxed_positions_A": [[1.59, 1.58, 7.24], [0.0, 0.0, 7.02], [0.0, 6.33, 9.36], [1.58, 1.58, 9.3], [1.58, 1.58, 11.56], [0.0, 0.0, 11.56], [0.0, -0.0, 13.83], [1.58, 1.58, 13.79], [1.59, 1.58, 16.04], [-0.0, 6.33, 16.04], [0.0, 0.01, 18.17], [1.59, 1.56, 18.4], [1.59, 4.75, 7.24], [0.0, 3.16, 7.02], [0.0, 3.16, 9.36], [1.58, 4.75, 9.3], [1.58, 4.75, 11.56], [0.0, 3.16, 11.56], [6.33, 3.17, 13.81], [1.58, 4.75, 13.79], [1.58, 4.73, 16.04], [-0.0, 3.17, 15.99], [0.01, 3.16, 18.1], [1.56, 4.74, 18.37], [4.75, 1.58, 7.24], [3.17, 0.0, 7.02], [3.17, 6.33, 9.36], [4.75, 1.58, 9.3], [4.75, 1.58, 11.56], [3.16, 0.0, 11.56], [3.16, -0.0, 13.81], [4.75, 1.58, 13.79], [4.75, 1.6, 16.04], [3.16, 6.33, 16.0], [3.16, 0.01, 18.11], [4.77, 1.59, 18.4], [4.75, 4.75, 7.24], [3.17, 3.16, 7.02], [3.17, 3.16, 9.36], [4.75, 4.75, 9.3], [4.75, 4.75, 11.56], [3.16, 3.16, 11.56], [3.16, 3.17, 13.83], [4.75, 4.75, 13.79], [4.73, 4.75, 16.04], [3.17, 3.17, 16.06], [3.16, 3.16, 18.21], [4.74, 4.77, 18.36], [3.15, 3.98, 31.47], [1.69, 5.74, 31.34], [1.39, 2.52, 31.28], [4.54, 2.19, 31.04], [4.83, 5.48, 31.04], [0.06, 0.81, 30.31], [3.2, 4.0, 29.22], [2.03, 1.4, 28.87], [0.67, 5.36, 28.84], [5.97, 2.8, 28.81], [4.63, 0.42, 28.53], [1.51, 3.52, 27.51], [2.61, 5.7, 27.01], [3.72, 2.56, 26.97], [0.54, 1.35, 26.63], [5.75, 4.54, 26.63], [4.67, 0.39, 26.11], [1.48, 3.62, 25.09], [2.69, 1.07, 24.79], [3.94, 4.93, 24.73], [5.14, 2.43, 24.73], [0.03, 6.25, 24.28], [3.18, 3.1, 23.51], [2.12, 5.26, 22.71], [0.99, 2.14, 22.71], [4.15, 0.93, 22.55], [5.37, 4.08, 22.54], [6.33, 6.3, 21.71], [3.16, 3.14, 21.2], [1.92, 0.83, 20.46], [0.9, 4.41, 20.41], [5.51, 1.93, 20.44], [4.45, 5.41, 20.38]], "largest_force_eV_per_A": 0.017}, "run_times": ["structure search with the learned potential PET-MAD and D3 (81 atoms): 209 s on 16 vCPUs (Intel Xeon).", "r²SCAN+rVV10 relaxation of a slab in our DFT code, 5 runs (33 to 81 atoms): 50 to 356 s each on 16 vCPUs (Intel Xeon).", "r²SCAN+rVV10 single point of a slab in our DFT code, 5 runs (33 to 81 atoms): 23 to 147 s each on 16 vCPUs (AMD EPYC, Intel Xeon)."]}